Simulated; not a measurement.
{"formula": "BaZn(BO3)F", "space_group": "P-6", "property": "infrared spectrum", "method": {"name": "r²SCAN, from the harmonic vibrations at Γ and the Born charges", "program": "dft", "known_error": "In our tests of r²SCAN on 200 measured infrared and Raman lines of 41 crystals, half of the frequencies were within 1.6% and nine in ten within 7%, soft ones worst, but no intensity was compared with a measurement."}, "notes": ["Only a few kinds of bond are examined in naming a mode's motion, so it may also stretch others.", "The lines are at their harmonic, transverse frequencies. Stability away from Γ wasn't calculated. Intensities are areas, averaged over directions and for a mole of the formula as it's written. A relative one has the largest as 100, and is null where symmetry forbids the line. Brackets give the direction of the field that is absorbed. Only the main shares of the kinetic energy are given.", "The remaining notes are on the crystal's structure and ground state.", "The gap in r²SCAN is typically 20 to 30% too narrow, by our tests."], "values": {"infrared_active_lines": 9, "strongest_line_cm-1": 1252, "its_intensity_km_per_mol": 2645, "total_intensity_km_per_mol": 4106, "highest_polar_longitudinal_frequency_cm-1": 1348, "lines": [{"frequency_cm-1": 119, "symmetry": "E′ (⊥ c)", "relative_intensity": 6, "raman_active": true, "kinetic_energy": "Ba 50%, Zn 22%"}, {"frequency_cm-1": 127, "symmetry": "A″ (∥ c)", "relative_intensity": 2, "raman_active": false, "kinetic_energy": "Ba 47%, Zn 42%"}, {"frequency_cm-1": 170, "symmetry": "E′ (⊥ c)", "relative_intensity": 3, "raman_active": true, "kinetic_energy": "F 79%"}, {"frequency_cm-1": 176, "symmetry": "A″ (∥ c)", "relative_intensity": 16, "raman_active": false, "kinetic_energy": "O 44%, Zn 33%"}, {"frequency_cm-1": 210, "symmetry": "E″", "relative_intensity": null, "raman_active": true, "kinetic_energy": "O 100%", "motion": "turns BO₃ groups"}, {"frequency_cm-1": 309, "symmetry": "E′ (⊥ c)", "relative_intensity": 20, "raman_active": true, "kinetic_energy": "O 49%, Zn 41%"}, {"frequency_cm-1": 339, "symmetry": "A″ (∥ c)", "relative_intensity": 1, "raman_active": false, "kinetic_energy": "F 80%"}, {"frequency_cm-1": 392, "symmetry": "A′", "relative_intensity": null, "raman_active": true, "kinetic_energy": "O 100%", "motion": "turns BO₃ groups"}, {"frequency_cm-1": 655, "symmetry": "E′ (⊥ c)", "relative_intensity": 3, "raman_active": true, "kinetic_energy": "O 90%", "motion": "bends BO₃ groups"}, {"frequency_cm-1": 734, "symmetry": "A″ (∥ c)", "relative_intensity": 3, "raman_active": false, "kinetic_energy": "B 81%, O 19%", "motion": "bends BO₃ groups"}, {"frequency_cm-1": 945, "symmetry": "A′", "relative_intensity": null, "raman_active": true, "kinetic_energy": "O 100%", "motion": "stretches B–O symmetrically"}, {"frequency_cm-1": 1252, "symmetry": "E′ (⊥ c)", "relative_intensity": 100, "raman_active": true, "kinetic_energy": "B 74%, O 26%", "motion": "stretches B–O antisymmetrically"}]}, "structure": {"cell": {"a": 5.062, "c": 4.294}, "sites": [["Ba", "1a", 0, 0, 0], ["Zn", "1d", "1/3", "2/3", 0.5], ["B", "1f", "2/3", "1/3", 0.5], ["O", "3k", 0.3837, 0.074, 0.5], ["F", "1c", "1/3", "2/3", 0]], "relaxed_in": "r²SCAN", "starting_structure": "a measured one from the Crystallography Open Database"}, "ground_state": {"method": "r²SCAN", "program": "dft", "energy_above_hull_meV_per_atom": 8, "magnetic_order": "none"}, "notes_on_the_results": {"notes": ["By symmetry, the optical modes are 2A′ + E″, seen in Raman spectra alone; 4A″, seen in infrared spectra alone; and 5E′, seen in both Raman and infrared spectra.", "The Born charges, as means over directions and each element's atoms, are 2.67 for Ba, 2.13 for Zn, 1.99 for B, −1.81 for O and −1.35 for F. A line's dipole needn't follow from the mean Born charges, since their principal values run from 0.26 to 2.85 for B, from −2.59 to −1.25 for O and from −1.75 to −1.15 for F."]}, "run_times": {"this_property": ["r²SCAN DFPT Γ-point phonons, permittivity and Born charges with their ground state (7 atoms, 150 k-points, further k-points of its own for the field's response): 10 s on 16 vCPUs (AMD EPYC)."]}}